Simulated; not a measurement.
{"title": "Selective deposition: binding and first reactions of FC₆H₄NH₂ [4-fluoroaniline] on amorphous Si₃N₄ with 4.3 NH₂ and 4.3 NH per nm²", "notation": "A star marks what is bound to the surface.", "series": [{"series": "Selective deposition: FC₆H₄NH₂ [4-fluoroaniline] on each surface", "what_changes": "the surface"}, {"series": "Selective deposition: each inhibitor on amorphous Si₃N₄ with 4.3 NH₂ and 4.3 NH per nm²", "what_changes": "the inhibitor"}], "method": {"slab": "The slab was cut from a glass that learned NEP potentials quenched from the melt, and that r²SCAN+rVV10 relaxed to zero stress. Its lower part is held, and the cut bonds there are capped with H. The learned PET-MAD-S 1.6 annealed both the glass and the slab's top, and r²SCAN+rVV10 then chose among several forms. For this record DFT relaxed all but the 39 held atoms of the slab's 105 (Si₃₁N₄₆H₂₈), in a periodic cell of 10.73 by 10.87 Å at 87° (1.16 nm²) that is 30 Å high.", "dft": "Plane-wave PAW DFT, with a cutoff of 570 eV (around which the plane waves fade out), the Γ point alone, Gaussian smearing of 0.01 eV and a dipole correction. Each gas is one molecule in a box, at the same cutoff. Structures were converged on r²SCAN+rVV10's own forces, to 0.03 eV/Å unless a doubt says otherwise, by our optimiser, in which a learned potential only chooses the next point. Each energy is then a single point with a search for lower electronic states, magnetic ones included. The values in HSE06-D3(BJ), optB88-vdW, rev-vdW-DF2 and ωB97M-V are such single points on r²SCAN+rVV10's structures, and not those methods' own minima or saddles.", "search_for_poses": "Poses of the whole molecule were proposed by the learned potential PET-MAD-S 1.6.0 and another learned potential, from 240 starts and by brief heating. DFT relaxed 7 of the lowest. The bound state is the lowest that stayed whole, of those and of the reactions' own starts, and a lower one may exist.", "search_for_reactions": "The sorts of reaction were chosen by rule, from the molecule's groups and the face's sites. Each was searched with the potential PET-MAD (PET-MAD-S 1.6, learned from r²SCAN without spin), with D3(BJ) added, from many docked starts at a few sites of each kind and from the lowest poses, by climbing from half-made bonds and by driving them. A second search with a learned potential proposed further paths. DFT followed the likeliest paths of the likeliest sorts, going by their tops and by how firmly their products are held. A product is its own path's, and a lower one may lie at another site. A saddle has a negative curvature in DFT, and was followed down on both sides. No barrier was searched for between the gas, the bound state and a path's own start. A lower path, or another reaction altogether, may exist.", "warnings": "The optimiser's points go through the program's interface for dynamics, which can warn of a trajectory's energy whenever the search jumps to an unrelated structure. A real change of electronic state at a given structure shows against its single point, and is then listed as a doubt.", "states": "All of these are r²SCAN+rVV10's, unless a key names another method. An atom's number is its place in the cell, and a bonded neighbour is any atom within about 1.3 times the sum of the covalent radii, which at a saddle can be a mere contact. Energies count from the surface before the step, with any arriving gas far away. An imaginary wavenumber is from DFT's curvature along a direction that the optimiser's model gave, so its size is a lower limit. A slab's gap and edges are those of the whole thin slab at its k-points, surface states and underside included, so they aren't the material's own. Where a molecule has no bound empty level, its LUMO is a state of its box. The dipole is the whole cell's, and is positive where its positive end is on top. Lists of vibrations hold the other atoms still, and so can give a smaller imaginary one. Positions are those of the molecule and the atoms that hold it, with the vacuum along +z."}, "known_errors": ["This method's transition states missed our check against measurements: r²SCAN+rVV10 put 18 of 19, mostly of small molecules on silicon and metals, lower against the gas than experiments do, and was off by 0.38 eV on average (76% of their mean size, or 3.7 decades in a rate at 250 °C), and rev-vdW-DF2 by 0.30 eV (59%). A second check judged r²SCAN+rVV10's mean errors by pass marks that we fixed beforehand. Its measurements are mostly of small molecules, and its desorptions mostly of weakly bound ones, near 200 K. The 55 free-energy barriers to desorption from metals were 22% off, mostly too high, which passes, but is no better than guessing one value for all (rev-vdW-DF2 was 30% off, mostly too low, and misses). Without Au and Ag r²SCAN+rVV10's error is 32%, which would miss. The 31 on bare oxides and graphite were 18% off, which passes (rev-vdW-DF2 was 29% off, and misses). The 20 prefactors of desorption were 1.5 decades off, mostly too high, which only just passes, but is no better than guessing one value for all. The 16 free-energy barriers to a first reaction on metals were 26% off, mostly too low, which misses (rev-vdW-DF2 was 26% off, mostly too low, and misses). The 14 free-energy barriers to a layer's decomposition on metals were 51% off, mostly too high, which misses, and is no better than guessing one value for all (rev-vdW-DF2 was 50% off, and misses). The worst was four times too high, in a perfect layer that left its fragments no free site, and 3 more layers gave no value. The 10 chances that a precursor reacts at a collision were 4.2 decades off, too high in 8, which misses, and is no better than guessing one value for all (rev-vdW-DF2 was 4.0 decades off, too high in 8, and misses). About half of those references are our estimates from the dose that saturates a face, whereas the calculation is for its best site. The 12 chances that H₂ or CH₄ reacts at a collision with a metal were 1.6 decades off, too high in 12, which passes (rev-vdW-DF2 was 1.0 decades off, too high in 10, and passes). The 43 full layers' densities were 27% off, which misses. On metals the outcome was right for 42 of 43 molecules that react on heating, and 18 of 27 that leave whole, which misses. Another 5 of its slowest cases hadn't ended. No rate was checked for a precursor of Mo, Ru or Hf, on a native oxide, or for any precursor on a layer.", "In r²SCAN+rVV10, 39 bound states moved by 0.02 eV on average (1% of the binding), and by 0.2 eV at most. The tops of 34 fastest reactions moved by 0.11 eV (11% of the barrier): four were lower by 0.1 to 0.5 eV, and three were higher, the worst by 0.8 and 1.2 eV. Once a slower reaction's top fell by 0.5 eV, which made it the fastest. Both searches share their potentials and their rules for sites, so they can miss the same path.", "Outside the rates, energies are electronic ones, extrapolated to no smearing, with no zero-point, thermal or entropy terms and no spin–orbit coupling. They hold for this slab and coverage, and the slab's size wasn't varied for this case.", "The face is one ideal slab, without steps, defects or impurities other than any that its description names, and it carries one such molecule in each cell.", "These are calculated steps on ideal slabs, and no forecast of whether or where a film grows, even where the methods agree. A rule that we built on such steps called 22 of 50 published cases of selective deposition rightly (44%), where always saying “no selectivity” gets 25.", "The Si₃N₄ slab isn't in its lowest form. The values here count from the slab as it was prepared, unless they say otherwise."], "doubts": ["This is one patch of 1.2 nm² of one glass, whose sites differ from each other and from other patches'. Its top has tetrahedra that share an edge, which may be unusually reactive."], "binding": {"reference": "The binding counts from another form of the surface, 0.02 eV below the prepared one in r²SCAN+rVV10, which was met in this search, so that the surface's own rearrangement isn't taken for binding. “The surface alone” below is that form, whose levels and dipole can differ from the prepared one's.", "value": {"quantity": "adsorption energy, which is negative where it binds. With its sign turned it's the barrier to desorption, if none lies in the way of adsorption", "eV": {"r²SCAN+rVV10": -0.89, "HSE06-D3(BJ)": -0.99, "optB88-vdW": -1.01, "rev-vdW-DF2": -0.84, "ωB97M-V": -0.91}, "agreement": "The slab's 5 methods with dispersion agree on the sign, and span 0.17 eV, or 19% of r²SCAN+rVV10's value."}, "relaxed_poses_above_the_lowest_in_r²SCAN+rVV10_eV": "0.00, 0.01, 0.04, 0.09, 0.09, 0.15, 0.23. These are the relaxations' own energies, before any search for a lower magnetic state.", "held_by": "2 hydrogen bonds between its H and the face's N", "shortest_distances_Å": {"its H to the face's N": 2.08}, "states": {"the surface alone": {"bonded_neighbours_Å": {"H87": "N68 1.01", "N103": "H104 1.01, H105 1.01, Si71 1.72"}, "bader_charges_e": {"H87": 0.41, "N103": -1.57}, "gap_eV": {"r²SCAN+rVV10": 3.91, "HSE06-D3(BJ)": 4.6}, "band_edges_from_the_vacuum_eV": {"r²SCAN+rVV10": {"highest_filled": -4.76, "lowest_empty": -0.85}, "HSE06-D3(BJ)": {"highest_filled": -5.39, "lowest_empty": -0.78}}, "dipole_e_Å": 0.33}, "the free molecule": {"bonded_neighbours_Å": {"C108": "H116 1.08, C109 1.39, C107 1.40", "F111": "C110 1.35", "H114": "N106 1.01"}, "bader_charges_e": {"C108": -0.01, "F111": -0.69, "H114": 0.39}, "homo_lumo_gap_eV": {"r²SCAN+rVV10": 3.95, "HSE06-D3(BJ)": 4.75}}, "the bound molecule": {"bonded_neighbours_Å": {"H87": "N68 1.01", "N103": "H105 1.01, H104 1.01, Si71 1.73", "C108": "H116 1.09, C109 1.39, C107 1.41", "F111": "C110 1.36", "H114": "N106 1.02"}, "bader_charges_e": {"H87": 0.43, "N103": -1.56, "C108": -0.04, "F111": -0.69, "H114": 0.45, "sum over the atoms from the gas": -0.03}, "gap_eV": {"r²SCAN+rVV10": 3.55, "HSE06-D3(BJ)": 4.35}, "dipole_e_Å": -0.05}}, "vibrations": {"method": "r²SCAN+rVV10, harmonic, with imaginary wavenumbers written as negative", "moving_atoms": "C6H8FN2", "zero_point_energy_less_the_reactants_eV": 0.04, "wavenumbers_per_cm": [3569, 3555, 3487, 3377, 3179, 3172, 3150, 3138, 1680, 1645, 1619, 1575, 1537, 1462, 1374, 1333, 1321, 1229, 1171, 1146, 1085, 1023, 962, 936, 900, 859, 844, 817, 789, 739, 721, 686, 652, 645, 518, 503, 466, 445, 434, 375, 365, 343, 253, 233, 171, 99, 85, 72, 45, 34, 24]}, "positions_Å": "N68 7.29 0.30 12.85; Si71 12.00 1.39 13.26; H87 7.49 -0.03 13.79; N103 11.61 1.69 14.93; H104 12.36 1.35 15.52; H105 11.45 2.66 15.15; N106 9.39 -0.19 15.94; C107 8.12 0.26 16.22; C108 6.99 -0.54 15.96; C109 5.71 -0.09 16.23; C110 5.54 1.17 16.79; F111 4.29 1.62 17.03; C112 6.63 1.97 17.09; C113 7.91 1.52 16.81; H114 10.10 0.52 15.74; H115 9.48 -0.96 15.29; H116 7.13 -1.52 15.52; H117 4.84 -0.69 16.00; H118 6.46 2.95 17.54; H119 8.76 2.14 17.05"}, "reactions": [{"sort": "scission of its N–H bond", "equation": "FC₆H₄NH₂ → C₆H₅FN* + H*, by N–H scission, opening one of the face's Si–N bonds", "reacting_bonds": {"where_the_path's_search_began": "with the molecule's H brought to an NH bonded to two Si, and its N to a Si atom bonded to four N and one Si, across the bond between those", "bonds_to_form": ["H114–N72", "N106–Si69"], "bonds_to_break": ["N106–H114", "N72–Si69"]}, "outcome": "Two saddles were found on the path.", "doubts": ["Some of these results are doubtful; see the notes after them."], "reference": "Its energies count from the prepared surface, unlike the binding's. A barrier from the bound molecule, and the rates, take each state from its own form of the surface, and the plain difference of the two states' energies is 0.02 eV larger.", "values": [{"quantity": "barrier, from the bound molecule to the highest saddle", "eV": {"r²SCAN+rVV10": 1.56, "HSE06-D3(BJ)": 1.58, "optB88-vdW": 1.59, "rev-vdW-DF2": 1.53, "ωB97M-V": 1.68}, "agreement": "The slab's 5 methods with dispersion span 0.15 eV, or 10% of r²SCAN+rVV10's value."}, {"quantity": "energy of the highest saddle, from the reactants apart", "eV": {"r²SCAN+rVV10": 0.67, "HSE06-D3(BJ)": 0.59, "optB88-vdW": 0.59, "rev-vdW-DF2": 0.69, "ωB97M-V": 0.77}, "agreement": "The slab's 5 methods with dispersion agree on the sign, and span 0.18 eV, or 27% of r²SCAN+rVV10's value."}, {"quantity": "reaction energy with all the products on the surface, from the reactants apart", "eV": {"r²SCAN+rVV10": -0.74, "HSE06-D3(BJ)": -0.83, "optB88-vdW": -0.82, "rev-vdW-DF2": -0.64, "ωB97M-V": -0.76}, "agreement": "The slab's 5 methods with dispersion agree on the sign, and span 0.19 eV, or 26% of r²SCAN+rVV10's value."}], "states": [{"state": "the path's start", "is": "a minimum", "energy_eV": -0.76, "lengths_Å": {"H114–N72": 3.52, "N106–Si69": 3.98, "N106–H114": 1.01, "N72–Si69": 1.74}, "bonded_neighbours_Å": {"Si69": "N50 1.72, N70 1.74, N72 1.74, N57 1.78, Si59 2.40", "N72": "H90 1.01, Si69 1.74, Si59 1.75", "N106": "H115 1.01, H114 1.01, C107 1.38", "H114": "N106 1.01"}, "bader_charges_e": {"Si69": 3.17, "N72": -1.96, "N106": -1.2, "H114": 0.43, "sum over the atoms from the gas": -0.03}, "gap_eV": {"r²SCAN+rVV10": 3.55, "HSE06-D3(BJ)": 4.47}, "dipole_e_Å": 0.42}, {"state": "saddle 1", "is": "a saddle", "energy_eV": 0.67, "lengths_Å": {"H114–N72": 1.26, "N106–Si69": 2.04, "N106–H114": 1.36, "N72–Si69": 1.89}, "angles_deg": {"N106–H114–N72": 133, "Si69–N72–H114": 76, "H114–N106–Si69": 69, "N72–Si69–N106": 75}, "imaginary_wavenumber_per_cm": 1407, "bonded_neighbours_Å": {"Si69": "N57 1.77, N70 1.79, N50 1.81, N72 1.89, N106 2.04, Si59 2.53", "N72": "H90 1.03, H114 1.26, Si59 1.78, Si69 1.89", "N106": "H115 1.01, C107 1.40, Si69 2.04", "H114": "N72 1.26"}, "bader_charges_e": {"Si69": 3.17, "N72": -1.85, "N106": -1.36, "H114": 0.5, "sum over the atoms from the gas": -0.18}, "gap_eV": {"r²SCAN+rVV10": 3.37, "HSE06-D3(BJ)": 4.32}, "dipole_e_Å": 0.38}, {"state": "intermediate 1", "is": "a minimum", "energy_eV": -0.47, "lengths_Å": {"H114–N72": 1.01, "N106–Si69": 1.83, "N106–H114": 2.74, "N72–Si69": 1.98}}, {"state": "saddle 2", "is": "a saddle", "energy_eV": -0.32, "lengths_Å": {"H114–N72": 1.01, "N106–Si69": 1.78, "N106–H114": 2.76, "N72–Si69": 2.56}, "angles_deg": {"N106–H114–N72": 82, "Si69–N72–H114": 101, "H114–N106–Si69": 77, "N72–Si69–N106": 78}, "imaginary_wavenumber_per_cm": 119, "bonded_neighbours_Å": {"Si69": "N50 1.78, N106 1.78, N57 1.78, N70 1.79", "N72": "H114 1.01, H90 1.02, Si59 1.72", "N106": "H115 1.01, C107 1.38, Si69 1.78", "H114": "N72 1.01"}, "bader_charges_e": {"Si69": 3.15, "N72": -1.6, "N106": -1.53, "H114": 0.38, "sum over the atoms from the gas": -0.46}, "gap_eV": {"r²SCAN+rVV10": 3.43, "HSE06-D3(BJ)": 4.16}, "dipole_e_Å": 0.34}, {"state": "the path's end", "is": "a minimum", "energy_eV": -0.74, "lengths_Å": {"H114–N72": 1.01, "N106–Si69": 1.76, "N106–H114": 3.29, "N72–Si69": 3.32}, "bonded_neighbours_Å": {"Si69": "N50 1.73, N57 1.75, N70 1.76, N106 1.76", "N72": "H90 1.01, H114 1.01, Si59 1.74", "N106": "H115 1.02, C107 1.40, Si69 1.76", "H114": "N72 1.01"}, "bader_charges_e": {"Si69": 3.19, "N72": -1.56, "N106": -1.53, "H114": 0.36, "sum over the atoms from the gas": -0.46}, "gap_eV": {"r²SCAN+rVV10": 3.58, "HSE06-D3(BJ)": 4.45}, "dipole_e_Å": 0.23}], "vibrations_at_its_top": {"method": "r²SCAN+rVV10, harmonic, with imaginary wavenumbers written as negative", "moving_atoms": "C6H7FN2Si", "zero_point_energy_less_the_reactants_eV": -0.07, "wavenumbers_per_cm": [3519, 3286, 3222, 3185, 3177, 3148, 1660, 1639, 1625, 1598, 1533, 1460, 1382, 1329, 1282, 1246, 1234, 1178, 1119, 1101, 1028, 967, 939, 930, 876, 846, 820, 803, 780, 730, 723, 662, 614, 583, 535, 519, 495, 458, 439, 405, 393, 371, 326, 245, 177, 146, 109, 87, 39, 35, -1404]}, "positions_Å": {"saddle 1": "N50 0.99 9.73 11.86; N57 3.04 7.98 12.11; Si59 -0.10 8.57 12.43; Si69 2.25 9.25 13.06; N70 2.92 10.90 13.30; N72 0.82 8.40 13.96; H90 1.01 7.39 14.07; N106 2.95 8.90 14.95; C107 3.73 7.87 15.47; C108 3.80 6.62 14.84; C109 4.56 5.58 15.36; C110 5.29 5.80 16.52; F111 6.05 4.80 17.02; C112 5.27 7.02 17.16; C113 4.49 8.05 16.64; H114 1.59 8.75 14.88; H115 3.23 9.80 15.34; H116 3.25 6.47 13.92; H117 4.62 4.63 14.86; H118 5.86 7.17 18.07; H119 4.47 9.01 17.15", "the path's end": "N50 0.89 9.68 12.17; N57 3.08 8.03 12.06; Si59 -0.25 8.47 12.62; Si69 2.38 9.34 12.99; N70 3.04 10.95 13.28; N72 -0.40 8.10 14.31; H90 0.46 7.93 14.81; N106 2.37 8.73 14.65; C107 3.26 7.86 15.28; C108 3.68 6.65 14.71; C109 4.53 5.79 15.40; C110 4.98 6.14 16.66; F111 5.81 5.31 17.32; C112 4.58 7.32 17.26; C113 3.73 8.17 16.57; H114 -0.92 8.80 14.82; H115 2.14 9.50 15.26; H116 3.33 6.38 13.73; H117 4.86 4.86 14.94; H118 4.94 7.57 18.25; H119 3.42 9.11 17.03"}, "notes_on_the_results": {"doubts": ["Another proposed path, which might be lower, came to nothing in DFT. It reacted in another way first."]}}, {"sort": "condensation of its N–H with the face's N–H group", "equation": "NH₂* + FC₆H₄NH₂ → C₆H₅FN* + NH₃", "reacting_bonds": {"where_the_path's_search_began": "in place of an NH₂ bonded to one Si, with the molecule's hydrogen going straight to the NH₂", "bonds_to_form": ["H114–N103", "Si71–N106"], "bonds_to_break": ["N106–H114"], "bonds_free_to_break_or_stay": ["Si71–N103"]}, "outcome": "Two saddles were found on the path.", "reference": "Its energies count from the prepared surface, unlike the binding's. A barrier from the bound molecule, and the rates, take each state from its own form of the surface, and the plain difference of the two states' energies is 0.02 eV larger.", "values": [{"quantity": "barrier, from the bound molecule to the highest saddle", "eV": {"r²SCAN+rVV10": 1.82, "HSE06-D3(BJ)": 1.82, "optB88-vdW": 1.76, "rev-vdW-DF2": 1.71, "ωB97M-V": 1.92}, "agreement": "The slab's 5 methods with dispersion span 0.21 eV, or 12% of r²SCAN+rVV10's value."}, {"quantity": "energy of the highest saddle, from the reactants apart", "eV": {"r²SCAN+rVV10": 0.93, "HSE06-D3(BJ)": 0.83, "optB88-vdW": 0.75, "rev-vdW-DF2": 0.87, "ωB97M-V": 1.02}, "agreement": "The slab's 5 methods with dispersion agree on the sign, and span 0.27 eV, or 29% of r²SCAN+rVV10's value."}, {"quantity": "reaction energy with all the products on the surface, from the reactants apart", "eV": {"r²SCAN+rVV10": -0.78, "HSE06-D3(BJ)": -0.86, "optB88-vdW": -0.87, "rev-vdW-DF2": -0.74, "ωB97M-V": -0.82}, "agreement": "The slab's 5 methods with dispersion agree on the sign, and span 0.13 eV, or 17% of r²SCAN+rVV10's value."}, {"quantity": "reaction energy with the by-product in the gas, from the reactants apart", "eV": {"r²SCAN+rVV10": -0.26, "HSE06-D3(BJ)": -0.34, "optB88-vdW": -0.33, "rev-vdW-DF2": -0.24, "ωB97M-V": -0.32}, "agreement": "The slab's 5 methods with dispersion agree on the sign, and span 0.10 eV, or 38% of r²SCAN+rVV10's value."}, {"quantity": "desorption energy of the by-product, which includes the surface's relaxation afterwards, with no barrier searched for", "eV": {"r²SCAN+rVV10": 0.52, "HSE06-D3(BJ)": 0.52, "optB88-vdW": 0.54, "rev-vdW-DF2": 0.49, "ωB97M-V": 0.51}, "agreement": "The slab's 5 methods with dispersion agree on the sign, and span 0.05 eV, or 10% of r²SCAN+rVV10's value."}], "notes": ["Where two minima follow each other on the path, the saddle between them wasn't located. They can differ in conformation or in bonding."], "states": [{"state": "saddle 1", "is": "a saddle", "energy_eV": 0.93, "lengths_Å": {"H114–N103": 1.07, "Si71–N106": 2.51, "N106–H114": 1.68, "Si71–N103": 1.86}, "angles_deg": {"N106–H114–N103": 131, "Si71–N103–H114": 98, "H114–N106–Si71": 62, "N103–Si71–N106": 68}, "imaginary_wavenumber_per_cm": 188, "bonded_neighbours_Å": {"Si71": "N66 1.75, N70 1.75, N103 1.86, N58 1.88", "N103": "H104 1.01, H105 1.03, H114 1.07, Si71 1.86", "N106": "H115 1.02, C107 1.36", "H114": "N103 1.07"}, "bader_charges_e": {"Si71": 3.12, "N103": -1.44, "N106": -1.25, "H114": 0.51}, "gap_eV": {"r²SCAN+rVV10": 2.81, "HSE06-D3(BJ)": 3.32}, "dipole_e_Å": -0.03}, {"state": "the path's end", "is": "a minimum", "energy_eV": -0.78, "lengths_Å": {"H114–N103": 1.01, "Si71–N106": 1.72, "N106–H114": 3.28, "Si71–N103": 4.0}, "bonded_neighbours_Å": {"Si71": "N106 1.72, N66 1.74, N70 1.78, N58 1.80", "N103": "H104 1.01, H114 1.01, H105 1.02", "N106": "H115 1.02, C107 1.39, Si71 1.72", "H114": "N103 1.01"}, "bader_charges_e": {"Si71": 3.18, "N103": -1.09, "N106": -1.62, "H114": 0.36}, "gap_eV": {"r²SCAN+rVV10": 3.68, "HSE06-D3(BJ)": 4.23}, "dipole_e_Å": 0.08}, {"state": "the surface after the step", "is": "a minimum", "lengths_Å": {"Si71–N106": 1.72}, "bonded_neighbours_Å": {"Si71": "N106 1.72, N66 1.74, N70 1.78, N58 1.79", "N106": "H115 1.01, C107 1.39, Si71 1.72"}, "bader_charges_e": {"Si71": 3.18, "N106": -1.58}, "gap_eV": {"r²SCAN+rVV10": 3.77, "HSE06-D3(BJ)": 4.41}, "band_edges_from_the_vacuum_eV": {"r²SCAN+rVV10": {"highest_filled": -5.18, "lowest_empty": -1.41}, "HSE06-D3(BJ)": {"highest_filled": -5.68, "lowest_empty": -1.28}}, "dipole_e_Å": 0.03}]}], "rates": {"about": "Rates are by transition-state theory, from each named method's energies on r²SCAN+rVV10's structures, with a value for each temperature. The spread is the range of the methods' logarithms. rev-vdW-DF2 and optB88-vdW are close kin, so their agreement shows little. Gases are ideal, with their translation, rigid rotation, symmetry number and spin. Calculated vibrations are r²SCAN+rVV10's harmonic ones, of the whole molecule and of the surface's light atoms that it engages. A small imaginary one counts as real, and any under 50 cm⁻¹ is raised to that. Estimated vibrations come from a rule of ours, which turns a gas's rigid motions into soft vibrations and is fitted to calculated ones, so their prefactors are only typical ones. On 919 calculated states, most of them outside that fit, it misses the free energy's thermal part by 12% on average (about 13-fold in a rate at 280 °C), and by far more with bulky ligands, so it's shifted to match a like calculated state where there is one. Every site is taken to cover 0.2 nm², to match the calculated one, to ignore its neighbours and to trap each molecule that strikes it while it's empty. Desorption follows from that by detailed balance. “At once” marks a constant over kT/h, about 10¹³ s⁻¹, where this theory fails and no spread is given. A reaction's rate is how fast an unreacted site is converted for good, if that were its only reaction. A product can fall back until its by-product leaves, or until a further step uses it up, which is assumed to take a second. Only the time that a site spends unreacted is counted, so a rate can exceed that step's. The rate includes the wait for a molecule, so it can't exceed the collisions, and methods that all reach that limit may still differ on the barrier. Tunnelling, other conformers and a weakly bound molecule's free gliding are left out, so the spread isn't the whole error. These are single steps on an ideal face, and not rates of growth.", "celsius": [150, 250, 350, 450], "gas_pressure_Pa": 10, "log10_collisions_with_a_site_per_second": [4.4, 4.3, 4.3, 4.3], "the_whole_molecule": {"vibrations": "calculated", "entropy_of_adsorption_J_per_mol_K_at_250_C_and_1_bar": -181, "desorption": {"log10_prefactor_per_second_at_250_C": 17.6, "arrhenius_activation_energy_eV_at_250_C": {"r²SCAN+rVV10": 0.79, "rev-vdW-DF2": 0.73, "optB88-vdW": 0.9, "HSE06-D3(BJ)": 0.88, "ωB97M-V": 0.8}, "log10_rate_constant_per_second": {"r²SCAN+rVV10": [8.2, 10.0, 11.2, 12.0], "rev-vdW-DF2": [8.9, 10.5, 11.7, 12.4], "optB88-vdW": [6.8, 8.9, 10.3, 11.3], "HSE06-D3(BJ)": [7.0, 9.1, 10.4, 11.4], "ωB97M-V": [8.0, 9.9, 11.1, 11.9], "spread": [2.1, 1.6, 1.4, 1.1]}}, "log10_share_of_sites_taken_if_it_did_not_react": {"r²SCAN+rVV10": [-3.8, -5.6, -6.9, -7.8], "rev-vdW-DF2": [-4.5, -6.2, -7.4, -8.2], "optB88-vdW": [-2.5, -4.6, -6.0, -7.0], "HSE06-D3(BJ)": [-2.6, -4.7, -6.1, -7.1], "ωB97M-V": [-3.6, -5.5, -6.8, -7.7], "spread": [2.0, 1.6, 1.4, 1.2]}}, "reactions": [{"equation": "FC₆H₄NH₂ → C₆H₅FN* + H*, by N–H scission, opening one of the face's Si–N bonds", "note": "By r²SCAN+rVV10 at 350 °C its product mostly falls back, so its rate rests on the assumed further step, and would be higher if that is quicker.", "vibrations": "calculated", "over_its_transition_state_from_the_bound_molecule": {"log10_prefactor_per_second_at_250_C": 12.1, "arrhenius_activation_energy_eV_at_250_C": {"r²SCAN+rVV10": 1.45, "rev-vdW-DF2": 1.42, "optB88-vdW": 1.49, "HSE06-D3(BJ)": 1.47, "ωB97M-V": 1.57}, "log10_rate_constant_per_second": {"r²SCAN+rVV10": [-5.2, -1.9, 0.4, 2.0], "rev-vdW-DF2": [-4.8, -1.6, 0.6, 2.2], "optB88-vdW": [-5.6, -2.2, 0.1, 1.7], "HSE06-D3(BJ)": [-5.4, -2.1, 0.2, 1.8], "ωB97M-V": [-6.6, -3.0, -0.6, 1.2], "spread": [1.8, 1.4, 1.2, 1.0]}}, "log10_reverse_rate_constant_per_second": {"r²SCAN+rVV10": [-2.8, 0.1, 2.1, 3.6], "rev-vdW-DF2": [-1.9, 0.9, 2.8, 4.1], "optB88-vdW": [-2.8, 0.1, 2.1, 3.6], "HSE06-D3(BJ)": [-3.0, 0.0, 2.0, 3.5], "ωB97M-V": [-4.2, -1.0, 1.2, 2.8], "spread": [2.3, 1.9, 1.6, 1.3]}, "log10_rate_of_first_reaching_its_product_per_site_per_second": {"r²SCAN+rVV10": [-9.0, -7.5, -6.5, -5.8], "rev-vdW-DF2": [-9.3, -7.8, -6.7, -6.0], "optB88-vdW": [-8.1, -6.8, -5.9, -5.2], "HSE06-D3(BJ)": [-8.1, -6.8, -5.9, -5.3], "ωB97M-V": [-10.2, -8.5, -7.4, -6.5], "spread": [2.1, 1.7, 1.5, 1.3]}, "log10_rate_per_site_per_second_if_it_were_the_only_reaction": {"r²SCAN+rVV10": [-9.0, -7.9, -8.7, -9.4], "rev-vdW-DF2": [-9.3, -8.7, -9.5, -10.1], "optB88-vdW": [-8.1, -7.2, -8.0, -8.8], "HSE06-D3(BJ)": [-8.1, -7.1, -8.0, -8.8], "ωB97M-V": [-10.2, -8.6, -8.6, -9.3], "spread": [2.1, 1.6, 1.5, 1.3]}}, {"equation": "NH₂* + FC₆H₄NH₂ → C₆H₅FN* + NH₃", "vibrations": "calculated and estimated", "over_its_transition_state_from_the_bound_molecule": {"log10_prefactor_per_second_at_250_C": 11.9, "arrhenius_activation_energy_eV_at_250_C": {"r²SCAN+rVV10": 1.77, "rev-vdW-DF2": 1.65, "optB88-vdW": 1.7, "HSE06-D3(BJ)": 1.76, "ωB97M-V": 1.87}, "log10_rate_constant_per_second": {"r²SCAN+rVV10": [-9.1, -5.1, -2.4, -0.4], "rev-vdW-DF2": [-7.8, -4.0, -1.5, 0.4], "optB88-vdW": [-8.4, -4.5, -1.9, 0.0], "HSE06-D3(BJ)": [-9.1, -5.1, -2.3, -0.4], "ωB97M-V": [-10.3, -6.1, -3.2, -1.1], "spread": [2.5, 2.1, 1.7, 1.5]}}, "log10_reverse_rate_constant_per_second": {"r²SCAN+rVV10": [-7.8, -3.8, -1.1, 0.9], "rev-vdW-DF2": [-6.6, -2.8, -0.3, 1.6], "optB88-vdW": [-6.8, -3.0, -0.4, 1.5], "HSE06-D3(BJ)": [-7.6, -3.6, -0.9, 1.0], "ωB97M-V": [-9.4, -5.1, -2.2, 0.0], "spread": [2.8, 2.3, 1.9, 1.6]}, "desorption_of_its_by_product": {"log10_prefactor_per_second_at_250_C": 16.2, "arrhenius_activation_energy_eV_at_250_C": {"r²SCAN+rVV10": 0.5, "rev-vdW-DF2": 0.47, "optB88-vdW": 0.52, "HSE06-D3(BJ)": 0.5, "ωB97M-V": 0.48}, "log10_rate_constant_per_second": {"r²SCAN+rVV10": [10.3, 11.4, 12.2, 12.7], "rev-vdW-DF2": [10.6, 11.7, 12.4, 12.9], "optB88-vdW": [10.0, 11.2, 12.0, 12.6], "HSE06-D3(BJ)": [10.3, 11.4, 12.2, 12.7], "ωB97M-V": [10.4, 11.6, 12.3, 12.8], "spread": [0.6, 0.5, 0.4, 0.3]}}, "log10_chance_that_a_colliding_molecule_reacts_before_it_leaves": {"r²SCAN+rVV10": [-17.3, -15.1, -13.6, -12.4], "rev-vdW-DF2": [-16.6, -14.6, -13.1, -12.0], "optB88-vdW": [-15.2, -13.4, -12.1, -11.2], "HSE06-D3(BJ)": [-16.1, -14.1, -12.7, -11.7], "ωB97M-V": [-18.4, -15.9, -14.3, -13.1], "spread": [3.2, 2.5, 2.2, 1.9]}, "log10_rate_per_site_per_second_if_it_were_the_only_reaction": {"r²SCAN+rVV10": [-12.9, -10.8, -9.3, -8.2], "rev-vdW-DF2": [-12.3, -10.2, -8.8, -7.8], "optB88-vdW": [-10.8, -9.1, -7.8, -6.9], "HSE06-D3(BJ)": [-11.7, -9.8, -8.4, -7.5], "ωB97M-V": [-14.0, -11.6, -10.0, -8.8], "spread": [3.2, 2.5, 2.2, 1.9]}}]}, "run_times": ["placing of the adsorbate's starts, by geometry alone: 3 s on 4 vCPUs (AMD EPYC).", "relaxations with a learned potential, and not DFT, 2 runs (119 atoms): 3 to 44 s each on one shared H100.", "anneals by molecular dynamics, and relaxations with a learned potential, and not DFT, 3 runs (115 to 119 atoms): 41 to 69 s each on one shared H100.", "search for poses with the learned potential PET-MAD-S 1.6.0 and D3 (119 atoms): 2,501 s on 16 vCPUs (AMD EPYC).", "r²SCAN+rVV10 relaxation, with the learned potential PET-MAD choosing the steps, 13 runs (105 to 119 atoms): 31 to 154 s each on 16 vCPUs (AMD EPYC, Intel Xeon).", "r²SCAN+rVV10 single point, with a search for lower electronic states, 20 runs (105 to 119 atoms): 35 to 223 s each on 16 vCPUs (AMD EPYC, Intel Xeon).", "r²SCAN+rVV10 relaxation of a molecule in the DFT code, with the learned potential PET-MAD choosing the steps, 2 runs (4 to 14 atoms): 34 to 57 s each on 8 vCPUs (AMD EPYC, Intel Xeon).", "r²SCAN+rVV10 single point of a molecule in the DFT code, with a search for lower electronic states, 2 runs (4 to 14 atoms): 46 to 57 s each on 8 vCPUs (AMD EPYC, Intel Xeon).", "search for the step's paths with the learned potential PET-MAD and D3(BJ), 2 runs (119 atoms): 3,245 to 5,190 s each on 16 vCPUs (AMD EPYC, Intel Xeon).", "first guesses at the step's saddles with the learned potential PET-MAD and D3(BJ), 2 runs (119 atoms): 450 to 491 s each on 16 vCPUs (AMD EPYC).", "searches for saddles and their ends with a learned potential, and not DFT, 6 runs (119 atoms): 43 to 320 s each on one shared H100.", "turning groups about their bonds, with no energies, 2 runs: 3 to 4 s each on 4 vCPUs (AMD EPYC).", "checks of the proposed structures with the learned potential PET-MAD and D3(BJ), 2 runs (119 atoms): 333 to 371 s each on 8 vCPUs (AMD EPYC).", "r²SCAN+rVV10 search for saddles and their ends in the DFT code, with the learned potential PET-MAD choosing the steps, 2 runs (119 atoms): 599 to 2,547 s each on 32 vCPUs (AMD EPYC, Intel Xeon).", "rev-vdW-DF2 single point of a molecule in the DFT code, with a search for lower electronic states, 2 runs (4 to 14 atoms): 10 to 40 s each on 8 vCPUs (AMD EPYC, Intel Xeon).", "optB88-vdW single point of a molecule in the DFT code, with a search for lower electronic states, 2 runs (4 to 14 atoms): 10 to 45 s each on 8 vCPUs (AMD EPYC, Intel Xeon).", "HSE06-D3(BJ) single point of a molecule in the DFT code, with a search for lower electronic states, 2 runs (4 to 14 atoms): 11 to 36 s each on 8 vCPUs (AMD EPYC).", "ωB97M-V single point of a molecule in the DFT code, with a search for lower electronic states, 2 runs (4 to 14 atoms): 41 to 84 s each on 8 vCPUs (AMD EPYC).", "rev-vdW-DF2 single point, with a search for lower electronic states, 3 runs (105 to 119 atoms): 42 to 95 s each on 16 vCPUs (AMD EPYC, Intel Xeon).", "optB88-vdW single point, with a search for lower electronic states, 3 runs (105 to 119 atoms): 35 to 120 s each on 16 vCPUs (AMD EPYC, Intel Xeon).", "HSE06-D3(BJ) single point, with a search for lower electronic states (105 atoms): 11 s on one H200.", "ωB97M-V single point, with a search for lower electronic states (105 atoms): 22 s on one H200.", "rev-vdW-DF2 single points on 4 structures in the DFT code, with a search for lower electronic states (119 atoms): 445 s on 16 vCPUs (Intel Xeon).", "optB88-vdW single points on 4 structures in the DFT code, with a search for lower electronic states (119 atoms): 137 s on 16 vCPUs (AMD EPYC).", "HSE06-D3(BJ) single points on 4 structures in the DFT code, with a search for lower electronic states (119 atoms): 799 s on 16 vCPUs (Intel Xeon).", "ωB97M-V single points on 4 structures in the DFT code, with a search for lower electronic states (119 atoms): 3,539 s on 16 vCPUs (Intel Xeon).", "r²SCAN+rVV10 search for saddles and their ends in the DFT code, with the learned potential PET-MAD choosing the steps (119 atoms): 1,540 s on 16 vCPUs (Intel Xeon).", "rev-vdW-DF2 single points on 5 structures in the DFT code, with a search for lower electronic states (119 atoms): 259 s on 16 vCPUs (AMD EPYC).", "optB88-vdW single points on 5 structures in the DFT code, with a search for lower electronic states (119 atoms): 472 s on 16 vCPUs (Intel Xeon).", "HSE06-D3(BJ) single points on 5 structures in the DFT code, with a search for lower electronic states (119 atoms): 1,051 s on 16 vCPUs (AMD EPYC).", "ωB97M-V single points on 5 structures in the DFT code, with a search for lower electronic states (119 atoms): 7,842 s on 16 vCPUs (Intel Xeon).", "r²SCAN+rVV10 force constants by finite differences in the DFT code, 11 runs (105 to 119 atoms): 262 to 1,122 s each on 16 vCPUs (AMD EPYC, Intel Xeon).", "r²SCAN+rVV10 force constants by finite differences in the DFT code (14 atoms): 1,684 s on 8 vCPUs (Intel Xeon).", "HSE06-D3(BJ) single point, with a search for lower electronic states, 2 runs (105 to 119 atoms): 130 to 475 s each on 16 vCPUs (AMD EPYC, Intel Xeon).", "ωB97M-V single point, with a search for lower electronic states, 2 runs (105 to 119 atoms): 480 to 781 s each on 16 vCPUs (AMD EPYC, Intel Xeon)."]}